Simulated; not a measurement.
{"material": "amorphous SiO₂/largely crystalline HfO₂ with an oxide layer of 75% Sr and 25% Eu", "family": "dipole layers between amorphous silica and largely crystalline hafnia", "design": {"dopant": "Eu", "codopant": "Sr", "share": 75}, "added_cations_1e14_per_cm2": {"Eu": 1.81, "Sr": 5.44}, "method": "Learned potentials made this structure. NEP89 quenched the two films, and PET-MAD relaxed them, and then, with every mass set to 25 u, melted the middle of the stack at 5000 K, held it at 3200 K for 4.5 ps, cooled it to 1400 K in 9 ps and then to 100 K, and relaxed it. r²SCAN in VASP at 420 eV (PAW, Γ point, dipole correction) then relaxed it for up to 12 steps, towards 0.12 eV/Å. Atoms tagged 0 stayed where the potentials put them, and those tagged 2 moved as one body. A threshold shift is the vacuum step of a blank, which is the same stack with a layer of HfO₂, less this stack's. The learned potential is poor for open 4f shells, so it melted Y in place of Eu, and only the DFT relaxation tells the two apart. There Eu is trivalent, with its 4f electrons held in the core, so their levels are left out of the gap. Our DFT code has no PAW file of Eu, Gd or Yb with 4f in the core, so VASP calculated these cells. The undoped ones are our DFT code's.", "check_against_measurements": "This method missed its check: for six elements, differences between mean shifts were 0.32 V off, where 0.25 was allowed and predicting no change gives 0.44. That supports a large change's direction, and not its size. The other quantities are unchecked. No measured shift was compared for Eu. Measured with Sr alone, in other stacks: the most negative of five caps of unknown dose (Kirsch et al., Applied Physics Letters, 2008), whose shifts were 0.25 to 0.6 V in size (Sivasubramani et al., VLSI Symposium 2007).", "limits": "There is no silicon channel, gate metal or fixed charge, and the layer was put at the interface by hand. The potentials have no explicit long-range electrostatics. PET-MAD's energies favour large dipoles more than r²SCAN's do, so it probably exaggerates differences between layers. The slab's free faces can set its gap. The melt's height is fixed by an assumed volume for each oxide, which the added thickness mostly repeats.", "note": "This is one small glass. Its step scatters from glass to glass by 0.6 to 1.2 V, depending on the layer, so only the mean of many is a prediction. A state's shares are of its weight inside VASP's PAW spheres, and another division would give other shares.", "zero_of_the_shifts": "The blank only adds HfO₂ to HfO₂, which should shift nothing, yet its vacuum step lies 0.26 ± 0.05 V from that of the stack with no layer, for an unknown cause. So the zero of these shifts is unsure by about that much, and those from the blank were mostly more negative than the measured ones.", "threshold_shift_of_all_cells_V": {"mean": -1.008, "standard_error": 0.083, "cells": 128, "mean_from_the_stack_with_no_layer": -0.743}, "r2SCAN": {"vacuum_step_hafnia_less_silica_eV": -1.046, "slab_gap_eV": 4.422, "highest_filled_state_shares": {"Si": 0.0, "O": 0.92, "Hf": 0.07, "Sr": 0.0, "Eu": 0.01}, "lowest_empty_state_shares": {"Si": 0.0, "O": 0.14, "Hf": 0.86, "Sr": 0.0, "Eu": 0.0}, "threshold_shift_V": -0.929, "largest_force_left_eV_per_angstrom": 0.394, "dopants": {"Eu": {"effective_coordination_number": 5.22, "oxygen_bond_angstrom": 2.269, "share_of_its_oxygens_on_Si": 0.45, "share_of_its_oxygens_on_Hf": 0.55}, "Sr": {"effective_coordination_number": 5.69, "oxygen_bond_angstrom": 2.569, "share_of_its_oxygens_on_Si": 0.58, "share_of_its_oxygens_on_Hf": 0.52}}, "Si_O_Si_bridges": 43, "oxygens_on_one_Si": 11, "O_O_bonds": 0}, "structure_from_the_learned_potentials": {"cell_angstrom": [10.5, 10.5, 29.0], "elements": "Si Si O O O Si O Si Si O O Si O O Si O O O O O O Si O O Si Si Si Si O O O Si O O O O Si O Si O O O O O Si O O O Si O O Si O Si O O Si O O O Si O Si O O O O O Si O Si O O O O Hf O Hf O Hf O O Hf O Hf Hf O O Hf O O O Hf O Hf O Hf O O O Hf O Hf O Hf Hf O Hf O O O O O O O O O O O O Hf O O O O Hf Hf O O Hf O O O Hf Hf Hf O Hf O O Hf O O O Sr Eu Sr O Sr O O Sr O Eu O O O Sr O Sr O", "tags": "01101100010001111011011010111101100111011111110010010011101000001100010021211111222212222112121221111122111221211121212122121212122221222111221111111111111111111", "positions_angstrom": [[5.265, 9.789, 6.146], [7.668, 5.677, 9.217], [0.9, 3.569, 13.362], [4.364, 3.748, 6.551], [8.697, 5.0, 10.341], [1.545, 4.751, 12.503], [2.082, 4.79, 7.201], [4.171, 7.804, 8.159], [0.012, 1.104, 6.873], [3.591, 9.297, 11.811], [4.382, 6.175, 7.879], [0.307, 8.926, 5.881], [2.952, 1.602, 7.356], [9.94, 10.344, 12.125], [8.308, 7.756, 11.016], [8.129, 9.875, 14.133], [4.87, 1.01, 11.143], [5.263, 8.869, 7.523], [9.899, 2.833, 10.932], [7.394, 8.655, 11.988], [6.665, 4.502, 8.672], [3.149, 7.891, 11.151], [1.795, 2.93, 9.103], [0.81, 10.486, 5.985], [6.827, 9.122, 13.453], [8.231, 9.89, 6.118], [0.44, 7.471, 12.65], [6.009, 1.307, 12.266], [3.141, 4.496, 12.539], [1.544, 7.853, 11.493], [0.596, 0.721, 8.371], [5.05, 2.174, 15.101], [9.595, 1.544, 14.0], [3.448, 6.298, 5.51], [4.139, 8.991, 5.22], [7.645, 1.209, 12.272], [3.424, 0.369, 11.372], [5.749, 10.297, 13.102], [2.056, 1.378, 8.689], [1.114, 6.104, 13.349], [9.166, 8.311, 9.736], [0.276, 8.298, 14.032], [7.146, 6.812, 10.293], [5.64, 2.285, 13.574], [10.141, 4.241, 10.256], [2.628, 0.986, 12.594], [1.498, 8.148, 5.09], [10.365, 4.466, 8.678], [8.816, 0.43, 13.085], [6.758, 9.815, 5.46], [2.825, 8.132, 7.301], [5.752, 3.479, 9.676], [8.307, 6.558, 7.971], [2.994, 7.885, 5.693], [3.701, 8.023, 9.657], [2.64, 0.541, 9.941], [4.536, 5.158, 11.911], [8.932, 0.849, 6.51], [9.48, 7.119, 11.998], [9.318, 9.075, 5.192], [3.603, 5.219, 6.771], [0.397, 2.699, 6.762], [4.455, 2.186, 7.158], [5.073, 0.924, 6.32], [4.65, 4.497, 10.387], [0.884, 4.976, 11.034], [5.297, 2.321, 8.556], [10.45, 8.149, 7.3], [1.056, 3.74, 7.871], [3.979, 6.732, 11.866], [9.045, 8.014, 8.129], [8.076, 9.159, 7.551], [2.094, 5.689, 23.85], [2.138, 9.746, 20.29], [9.09, 5.688, 23.847], [10.488, 7.029, 15.712], [5.527, 4.53, 20.124], [3.879, 6.028, 19.701], [0.164, 7.102, 17.914], [7.6, 0.668, 19.76], [9.083, 2.879, 23.906], [2.089, 0.438, 23.856], [0.341, 1.73, 23.484], [0.345, 0.476, 21.9], [2.172, 3.308, 18.711], [9.096, 9.568, 22.387], [9.095, 0.44, 23.858], [0.34, 3.203, 22.098], [3.842, 6.978, 23.482], [5.836, 5.074, 12.806], [5.596, 7.118, 20.057], [5.592, 8.128, 23.909], [7.317, 5.934, 19.726], [5.587, 0.438, 23.843], [2.141, 8.144, 17.818], [7.35, 0.471, 21.9], [2.093, 4.316, 22.379], [9.042, 4.594, 20.143], [1.916, 1.754, 19.946], [1.484, 2.139, 17.094], [5.54, 3.523, 18.161], [7.329, 7.327, 18.105], [9.087, 4.314, 22.38], [7.328, 5.725, 21.9], [0.286, 5.851, 19.689], [3.646, 0.516, 19.842], [0.62, 4.473, 18.182], [5.585, 4.318, 22.383], [2.094, 2.88, 23.907], [9.094, 7.072, 19.918], [2.092, 8.13, 23.908], [0.376, 9.684, 18.159], [2.051, 7.038, 19.596], [6.752, 2.189, 18.9], [7.346, 8.449, 22.097], [9.387, 1.608, 19.31], [5.587, 5.686, 23.861], [9.164, 9.719, 20.272], [3.83, 0.469, 21.895], [3.955, 1.998, 18.384], [5.593, 9.56, 22.379], [5.584, 2.878, 23.907], [3.475, 2.577, 15.338], [3.843, 8.445, 22.089], [5.559, 10.175, 20.166], [3.837, 1.729, 23.476], [3.09, 0.927, 16.657], [3.839, 3.193, 22.082], [3.6, 9.909, 18.125], [7.341, 6.978, 23.484], [0.345, 8.449, 22.087], [0.346, 5.726, 21.895], [7.334, 3.198, 22.088], [0.366, 0.37, 19.794], [0.345, 6.982, 23.478], [2.094, 9.566, 22.381], [3.846, 5.722, 21.898], [9.062, 8.437, 18.402], [7.556, 9.931, 18.228], [2.114, 4.588, 20.302], [7.338, 1.732, 23.478], [9.097, 8.128, 23.91], [3.704, 4.584, 18.157], [7.044, 4.842, 17.968], [1.734, 4.209, 15.548], [5.636, 8.679, 18.491], [7.87, 3.817, 12.565], [3.998, 7.307, 18.003], [3.839, 9.069, 14.312], [5.901, 3.12, 16.137], [9.103, 8.303, 16.311], [10.266, 10.369, 15.7], [2.154, 9.855, 15.962], [0.629, 1.665, 12.27], [1.973, 7.019, 16.154], [6.152, 8.064, 14.436], [6.482, 2.79, 10.938], [8.988, 3.423, 17.832], [9.476, 5.39, 15.571], [7.149, 6.299, 15.836], [4.886, 0.618, 15.664]]}, "structure_after_r2SCAN": {"cell_angstrom": [10.5, 10.5, 29.0], "elements": "Si Si O O O Si O Si Si O O Si O O Si O O O O O O Si O O Si Si Si Si O O O Si O O O O Si O Si O O O O O Si O O O Si O O Si O Si O O Si O O O Si O Si O O O O O Si O Si O O O O Hf O Hf O Hf O O Hf O Hf Hf O O Hf O O O Hf O Hf O Hf O O O Hf O Hf O Hf Hf O Hf O O O O O O O O O O O O Hf O O O O Hf Hf O O Hf O O O Hf Hf Hf O Hf O O Hf O O O Sr Eu Sr O Sr O O Sr O Eu O O O Sr O Sr O", "tags": "01101100010001111011011010111101100111011111110010010011101000001100010021211111222212222112121221111122111221211121212122121212122221222111221111111111111111111", "positions_angstrom": [[5.265, 9.789, 6.146], [7.672, 5.67, 9.208], [1.043, 3.538, 13.362], [4.364, 3.748, 6.551], [8.693, 4.982, 10.331], [1.588, 4.727, 12.467], [2.082, 4.79, 7.201], [4.171, 7.804, 8.159], [0.012, 1.104, 6.873], [3.415, 9.357, 11.809], [4.382, 6.175, 7.879], [0.307, 8.926, 5.881], [2.952, 1.602, 7.356], [10.169, 10.266, 12.15], [8.298, 7.701, 11.021], [8.167, 10.01, 14.002], [5.05, 0.766, 10.826], [5.263, 8.869, 7.523], [9.882, 2.8, 10.879], [7.426, 8.451, 12.127], [6.665, 4.502, 8.672], [3.205, 7.915, 11.115], [1.8, 2.929, 9.106], [0.81, 10.486, 5.985], [6.838, 9.194, 13.479], [8.231, 9.89, 6.118], [0.511, 7.448, 12.464], [6.188, 1.184, 11.928], [3.208, 4.636, 12.574], [1.606, 7.676, 11.269], [0.596, 0.721, 8.371], [5.564, 2.174, 14.829], [9.452, 1.712, 13.626], [3.448, 6.298, 5.51], [4.139, 8.991, 5.22], [7.762, 0.806, 11.715], [3.56, 0.403, 11.259], [5.761, 10.263, 12.921], [2.056, 1.378, 8.689], [1.127, 6.091, 13.27], [9.126, 8.315, 9.74], [0.479, 8.332, 13.794], [7.125, 6.787, 10.28], [6.118, 2.19, 13.29], [10.131, 4.221, 10.241], [2.95, 1.351, 12.351], [1.498, 8.148, 5.09], [10.365, 4.466, 8.678], [8.868, 0.413, 12.816], [6.758, 9.815, 5.46], [2.825, 8.132, 7.301], [5.785, 3.473, 9.664], [8.307, 6.558, 7.971], [2.994, 7.885, 5.693], [3.824, 8.059, 9.666], [2.643, 0.5, 9.889], [4.638, 5.233, 11.966], [8.932, 0.849, 6.51], [9.543, 7.046, 11.897], [9.318, 9.075, 5.192], [3.603, 5.219, 6.771], [0.397, 2.699, 6.762], [4.455, 2.186, 7.158], [5.073, 0.924, 6.32], [4.763, 4.521, 10.47], [0.919, 4.893, 11.003], [5.297, 2.321, 8.556], [10.45, 8.149, 7.3], [1.056, 3.74, 7.871], [4.118, 6.842, 11.907], [9.045, 8.014, 8.129], [8.076, 9.159, 7.551], [2.307, 5.685, 23.317], [2.344, 9.684, 19.73], [9.303, 5.685, 23.313], [10.666, 6.974, 15.396], [5.704, 4.53, 19.64], [4.121, 6.04, 19.212], [0.379, 7.091, 17.529], [7.845, 0.671, 19.233], [9.296, 2.875, 23.373], [2.302, 0.434, 23.323], [0.554, 1.726, 22.951], [0.558, 0.473, 21.367], [2.422, 3.3, 18.251], [9.31, 9.564, 21.853], [9.308, 0.436, 23.325], [0.553, 3.199, 21.565], [4.055, 6.974, 22.949], [5.89, 5.138, 12.942], [5.824, 7.13, 19.495], [5.804, 8.124, 23.376], [7.541, 5.993, 19.238], [5.8, 0.434, 23.309], [2.285, 8.174, 17.628], [7.563, 0.467, 21.367], [2.306, 4.312, 21.846], [9.283, 4.587, 19.652], [2.129, 1.711, 19.43], [1.849, 2.292, 16.573], [5.79, 3.529, 17.763], [7.583, 7.342, 17.603], [9.3, 4.31, 21.847], [7.541, 5.721, 21.367], [0.466, 5.799, 19.225], [3.864, 0.478, 19.293], [0.882, 4.498, 17.696], [5.798, 4.314, 21.85], [2.307, 2.876, 23.374], [9.297, 7.083, 19.465], [2.305, 8.127, 23.375], [0.636, 9.686, 17.644], [2.254, 6.996, 19.24], [6.973, 2.214, 18.512], [7.559, 8.445, 21.564], [9.623, 1.584, 18.688], [5.8, 5.682, 23.328], [9.398, 9.731, 19.76], [4.043, 0.465, 21.362], [4.224, 2.037, 18.012], [5.806, 9.556, 21.846], [5.798, 2.875, 23.374], [4.016, 2.698, 14.963], [4.056, 8.441, 21.556], [5.762, 10.157, 19.572], [4.05, 1.725, 22.943], [3.381, 1.042, 16.079], [4.052, 3.189, 21.548], [3.644, 9.946, 17.511], [7.554, 6.974, 22.951], [0.558, 8.445, 21.554], [0.559, 5.722, 21.362], [7.548, 3.195, 21.554], [0.578, 0.393, 19.273], [0.558, 6.978, 22.945], [2.307, 9.562, 21.848], [4.059, 5.718, 21.365], [9.262, 8.443, 17.936], [7.84, 9.968, 17.696], [2.34, 4.567, 19.809], [7.55, 1.728, 22.945], [9.31, 8.124, 23.377], [3.935, 4.604, 17.623], [7.266, 4.868, 17.57], [2.489, 4.462, 15.272], [5.869, 8.74, 17.755], [8.023, 3.686, 12.593], [4.139, 7.335, 17.581], [3.736, 8.603, 14.199], [6.443, 3.207, 15.75], [9.365, 8.32, 15.896], [10.462, 10.398, 15.258], [2.348, 10.338, 15.028], [0.814, 1.665, 12.121], [2.196, 7.278, 15.779], [6.195, 8.222, 14.591], [6.534, 2.712, 10.87], [9.233, 3.476, 17.156], [9.516, 5.402, 15.259], [7.204, 6.096, 15.366], [5.354, 0.709, 15.532]]}, "run_times": ["melt and quench of 2 cells with the learned potential PET-MAD, 64 runs (161 atoms): 1,931 to 5,747 s each on 4 vCPUs (AMD EPYC, Intel Xeon).", "r²SCAN relaxation in VASP, 128 runs (161 atoms): 1,063 to 5,224 s each on 16 vCPUs (AMD EPYC, Intel Xeon).", "HSE06 single point in VASP, 4 runs (161 atoms): 1,303 to 2,457 s each on 16 vCPUs (AMD EPYC, Intel Xeon)."]}